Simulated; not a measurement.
{"formula": "TlSbP2Se6", "space_group": "P2_1", "property": "self-trapping of a carrier as a small polaron", "of": {"carrier": "hole"}, "method": {"name": "r²SCAN+rVV10 supercell at one k-point, searched from several distortions in PBEsol, with the carrier's self-interaction avoided by taking its energy from an orbital of the distorted, neutral cell and its forces from a run with a twentieth of it, and corrected for the cell's size", "program": "VASP 6.6.1, with our DFT code for the permittivities, and pydefect 0.10.1 for the correction", "known_error": "In 34 cases in oxides and halides, of which only three were free holes, it agreed with measurement on whether a carrier traps itself."}, "notes": ["Only a few of the crystal's bonds and sites were distorted, so a trap elsewhere isn't ruled out.", "The values leave out spin–orbit coupling.", "The remaining notes are on the crystal's structure and ground state.", "The gap in r²SCAN+rVV10 is typically 20 to 30% too narrow, by our tests."], "caution": "Some of these results are doubtful; see the notes after them.", "values": {"trapping_energy_eV": 0.0}, "structure": {"cell": {"a": 6.867, "b": 7.917, "c": 9.946, "beta": 90.57}, "sites": [["Tl", "2a", 0.1873, 0, 0.0028], ["Sb", "2a", 0.3176, 0.7172, 0.4847], ["P", "2a", 0.1943, 0.2945, 0.3213], ["P", "2a", 0.3017, 0.5068, 0.1902], ["Se", "2a", 0.0768, 0.7011, 0.7634], ["Se", "2a", 0.086, 0.7041, 0.2254], ["Se", "2a", 0.1533, 0.4147, 0.5238], ["Se", "2a", 0.3394, 0.4115, 0.9924], ["Se", "2a", 0.4214, 0.0967, 0.3208], ["Se", "2a", 0.4315, 0.0873, 0.6967]], "relaxed_in": "r²SCAN+rVV10", "starting_structure": "a calculated one from the Materials Project"}, "ground_state": {"method": "r²SCAN+rVV10", "program": "our DFT code", "energy_above_hull_meV_per_atom": 0, "magnetic_order": "none"}, "notes_on_the_results": {"notes": ["The supercell has 60 atoms, and its images lie 10.5 Å apart. In that cell, at one mean-value k-point, away from Γ, VASP relaxed six starting distortions with PBEsol, in which none bound the hole, and then the likeliest of them with r²SCAN+rVV10. In r²SCAN+rVV10, at that k-point, the undistorted cell's highest filled orbital is 78% on Se and 19% on Tl, counting only what lies within spheres about the atoms.", "No self-trapped hole was found. Held on and around one Se (one with 1 P and 1 Sb neighbours), it costs 0.04 eV more than a free hole at the valence-band top, and is on the verge of spreading out. So the trapping energy is given as 0, though that cost is within this method's error. A large polaron, wider than the cell, isn't ruled out.", "A starting distortion around a single atom was calculated for Se, and for no other element. A lower state may have been missed, since the starting structures covered not the site of Tl and three of the six sites of Se."]}, "run_times": {"this_property": ["Our DFT code, r²SCAN single point (20 atoms, 24 k-points): 30 s on 4 vCPUs (AMD EPYC).", "Our DFT code, r²SCAN single point (20 atoms, 72 k-points): 20 s on 16 vCPUs (AMD EPYC).", "Our DFT code, r²SCAN single point with band energies, 3 runs (20 atoms, 24 k-points): from 17 s (bands at 20 k-points) to 26 s (bands at 54 k-points) on 16 vCPUs (AMD EPYC), summing to 62 s.", "Our DFT code, r²SCAN DFPT Γ-point phonons, permittivity and Born charges with their ground state (20 atoms, 36 k-points, further k-points of its own for the field's response): 3.2 min on 16 vCPUs (Intel Xeon).", "pydefect, finite-size charge corrections: 5 s on 4 vCPUs (AMD EPYC)."]}}